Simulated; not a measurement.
{"formula": "KAu3SeS", "space_group": "P3m1", "property": "orbital make-up of the electronic states", "method": {"name": "r²SCAN+rVV10, with Löwdin's projections of the states", "program": "our DFT code", "known_error": "In our tests on 61 crystals, our DFT code and VASP agreed within 0.05 eV on a centre and 1 point on a share nine times in ten, but another choice of orbitals often changes a share by 10 to 60% of itself, and typically moves a centre by 0.1 eV, or by 0.3 for an early metal's d and 0.7 for a metal's p."}, "notes": ["Our DFT code projects the states on free atoms' orbitals, made orthogonal by Löwdin's method, and our own script averages over energy, so counts and shares are approximate.", "A shell's centre is the mean energy of the middle 80% of its filled states, over all its element's atoms, and its marks are the means around their 10% and 90% points. Its count includes its share of the bonds, so a formally empty shell has one too.", "Energies are from the valence-band top, and states are counted down to −12 eV, or −17 for K 3p, Se 4p and S 3p. A shell may have gaps between its marks, so its centre is a mean and needn't be a level. Weight in a distant band can pull a mark far out, and the centre too.", "The shares of the highest filled and the lowest empty state are means over any states that are degenerate with them. Those within 0.3 eV can differ, since a flatter band nearby can outweigh that state.", "These states are calculated without spin–orbit coupling, which would split Au 5d and Se 4p.", "The remaining notes are on the crystal's structure and ground state.", "The gap in r²SCAN+rVV10 is typically 20 to 30% too narrow, by our tests.", "With spin–orbit coupling a gap in r²SCAN+rVV10 is usually too narrow, so it needn't be nearer the real one than the gap without."], "caution": "Some of these results are doubtful; see the notes after them.", "values": {"filled_shells": {"K 3p": {"electrons_per_atom": 6.0, "centre_eV": -14.48, "lower_mark_eV": -14.6, "upper_mark_eV": -14.3}, "Au 5d": {"electrons_per_atom": 9.6, "centre_eV": -3.85, "lower_mark_eV": -5.7, "upper_mark_eV": -2.2}, "Se 4p": {"electrons_per_atom": 4.7, "centre_eV": -3.47, "lower_mark_eV": -6.4, "upper_mark_eV": -1.1}, "S 3p": {"electrons_per_atom": 4.7, "centre_eV": -3.84, "lower_mark_eV": -6.5, "upper_mark_eV": -1.2}}, "shares_within_0.3_eV_of_the_valence_band_top_percent": {"Au 5d": 45, "Se 4p": 20, "S 3p": 18, "the rest": 18}, "shares_within_0.3_eV_of_the_conduction_band_bottom_percent": {"Se 4p": 6, "Au 5d": 5, "S 3p": 4, "the rest": 85}, "shares_of_the_highest_filled_state_percent": {"Au 5d": 45, "Se 4p": 21, "S 3p": 18, "the rest": 15}, "shares_of_the_lowest_empty_state_percent": {"Au 5d": 4, "Se 4p": 4, "S 3p": 1, "the rest": 91}}, "structure": {"cell": {"a": 5.944, "c": 5.127}, "sites": [["K", "1a", 0, 0, 0], ["Au", "3d", 0.5003, 0.4997, 0.4863], ["Se", "1b", "1/3", "2/3", 0.8313], ["S", "1c", "2/3", "1/3", 0.1722]], "relaxed_in": "r²SCAN+rVV10", "starting_structure": "a calculated one from the Open Quantum Materials Database"}, "ground_state": {"method": "r²SCAN+rVV10", "program": "our DFT code", "energy_above_hull_meV_per_atom": 42, "magnetic_order": "none"}, "notes_on_the_results": {"notes": ["The highest energy at which K 3p holds most of the states is −14.30 eV, with no empty range between that and the next filled states.", "The rest of the states lies in shells that aren't named, such as most elements' outer s, or in no orbital, as between the atoms. At the conduction-band bottom it is so large that the named shells are a poor description. Most metals' empty p shells aren't projected on, so their neighbours' counts and shares take in part of that weight."]}, "run_times": {"this_property": ["Our DFT code, r²SCAN+rVV10 single point with density of states (6 atoms, 5×5×5 k-mesh, 11×11×11 k-mesh for the density of states): 17 s on 16 vCPUs (Intel Xeon)."]}}